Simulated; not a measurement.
{"film": "amorphous HfAl₂O₅", "guest": "Ag", "method": "Plane-wave PAW DFT in our DFT code, at Γ, in fixed periodic cells with one added atom of the guest. Many starts were proposed by a learned potential, and r²SCAN found every structure here, with a cutoff of 330 eV, coarse grids and a held total spin. Energies are single points at those structures, with a free spin and the program's search for lower electronic states, in r²SCAN, r²SCAN+rVV10 and PBEsol at 570 eV, and in HSE06 and DD-PBE0 at 510 eV. (The cutoffs are smooth, and the program's warnings quote their upper ends, 10% higher.) Another method may prefer another site, spin or path than r²SCAN's. DD-PBE0 is PBE0 with 1/ε∞ of exact exchange, here 0.3. A full shell with a wide gap was tested for a magnetic state only in r²SCAN. There is no spin–orbit coupling, and no thermal or zero-point term. A cell's highest filled and lowest empty Kohn–Sham levels are given where they lie at the guest, shifted for its images, which can put them outside the gap.", "cells": "The film is modelled by 6 periodic cells, with no surface, which were chosen from 8 for a low energy and a wide gap. First the learned potential PET-MAD-S 1.6 quenched them from the melt at a median rate of about 70 K/ps, with springs to keep hot anions from pairing. r²SCAN, in an earlier build of our DFT code, then aged each by keeping whichever of over 100 local disturbances lowered it, and r²SCAN+rVV10 relaxed it to zero stress. This record uses 2 of them.", "check_against_measurements": "We found no measured energy of solution or charge level to check these against. Ten ions' bonds in silica, two silicate glasses and As₂Se₃ were a mean of 3.7% from those in X-ray absorption, and mostly too long, which missed our mark of 3%. The measured ions have compensating charges nearby, which these lack, and six are in a glass of another composition.", "known_errors": "Cells scatter by a median 0.14 eV, and in 10 trials another seed's first search moved the stablest energy by a mean of 0.15 eV (each about 6% of a typical one), and at worst by 0.65 eV. In cells four times as large, 9 energies at charge +1 moved by a mean of 0.02 eV (about 1%), 16 at +2 by 0.10 eV (2%), and 10 at higher charges by 0.25 eV (5%), and at worst by 0.53 eV. About a tenth of charged sites have a potential that is centred away from the guest, and can be further off. VASP's r²SCAN, at the same structures, differed from 21 energies of solution by a mean of 0.04 eV (1.5%). A search twice as hard found a site over 0.1 eV lower for 16 of 81 charges, and ended that much higher for 3. Real films have rarer and deeper sites, and other defects, than a few small cells do, and their density may differ.", "film_alone": {"atoms_in_a_cell": {"Al": 28, "Hf": 14, "O": 70}, "density_g_per_cm3": 5.83, "r²SCAN_permittivity_at_Γ_as_a_median_of_three_cells": {"static": 13.56, "optical": 3.38}, "gap_at_Γ_eV": {"r²SCAN": 4.77, "r²SCAN+rVV10": 4.72, "PBEsol": 4.12, "HSE06": 5.89, "DD-PBE0": 7.15}}, "definitions": "An energy of solution is that of moving one atom from its own crystal (fcc Ag, relaxed in each semilocal method on a dense mesh), or from the vacuum, to the lowest site found in a cell. Any electrons go to or from the middle of that method's gap. A real contact sets another Fermi level, and each eV higher adds the charge × 1 eV, so a negative energy needn't mean that the metal dissolves. A charge is the whole cell's, and needn't be the guest's oxidation state. Its images are corrected by Kumagai and Oba's scheme. Charges from −1 to +2 were tried. A learned potential relaxed over 100 starts in a cell, in its voids and its bonds, and at each charge r²SCAN relaxed the lowest few and some others. In cell 1 r²SCAN also started from low sites found there for Pt. In cell 2 r²SCAN also started from low sites found there for Pt. The guest replaces no atom, so a slow reaction with the film could end lower. A charge has values only if r²SCAN leaves no loose electron, hole or spin in the film in at least half of the cells, though the film's own bonds may take up or give a pair of electrons. A level under 0 or over the gap lies in a band. Two of the film's atoms count as bonded up to 0.33 Å over their covalent radii's sum, unless both are Si, Ge, B or P and they share two or more N, O or C neighbours. A bond is listed as broken or made only if their distance also changes by over 0.5 Å, and a metal's contacts with metals, Si or Ge aren't listed.", "stablest_charge_at_mid-gap": {"r²SCAN": "+1", "r²SCAN+rVV10": "+1", "PBEsol": "+1", "HSE06": "+1", "DD-PBE0": "+1"}, "its_mean_energy_of_solution_eV": {"from_its_crystal": {"r²SCAN": 1.26, "r²SCAN+rVV10": 1.09, "PBEsol": 1.56}, "from_the_free_atom": {"r²SCAN": -1.61, "r²SCAN+rVV10": -2.08, "PBEsol": -1.52, "HSE06": -1.18, "DD-PBE0": -1.32}}, "references'_moments_μB": {"the_free_atom": 1.0}, "mean_charge_levels_over_the_valence_edge_eV": {"r²SCAN": {"+2/+1": 0.51, "+1/−1": 3.33}, "r²SCAN+rVV10": {"+2/+1": 0.52, "+1/−1": 3.32}, "PBEsol": {"+2/+1": 0.64, "+1/−1": 2.86}, "HSE06": {"+2/+1": 1.06, "+1/−1": 4.16}, "DD-PBE0": {"+2/+1": 1.67, "+1/−1": 4.9}}, "methods_agree_on": {"the_stablest_charge": true, "the_sign_from_its_crystal": true, "the_sign_from_the_free_atom": true}, "by_charge": {"−1": {"mean_from_its_crystal_eV": {"r²SCAN": 3.15, "r²SCAN+rVV10": 3.0, "PBEsol": 3.15}, "mean_from_the_free_atom_eV": {"r²SCAN": 0.28, "r²SCAN+rVV10": -0.17, "PBEsol": 0.06, "HSE06": 1.26, "DD-PBE0": 1.34}, "r²SCAN_lowest_sites": {"cell 1": {"from_its_crystal_eV": 3.44, "charge_correction_in_that_eV": 0.14, "film's_bonds_changed": {"made": {"Hf–O": 1}}, "neighbours_Å": "O 2.35, Al 2.62, Hf 2.79, Hf 2.84, Hf 3.02", "guest's_Bader_charge_e": -0.37, "cell's_moment_μB": 0, "highest_filled_level": {"over_the_film's_valence_edge_eV": 2.2, "share_on_the_guest": 0.32}, "atoms_within_3.6_Å_of_the_guest_xyz": "O -1.41 1.65 -0.89; Al 0.32 2.00 -1.67; O -0.36 -1.87 -1.94; O 0.35 -2.37 1.33; Hf 1.14 0.49 2.50; O -2.16 -1.23 1.28; O 0.16 0.66 -2.76; Hf 1.23 -2.47 -0.68; O -0.72 1.10 2.64; Hf 2.98 0.33 -0.34; O 2.43 1.49 1.20; O 2.07 -0.97 -2.15; O 2.84 -1.66 0.25; Al 0.47 -0.98 -3.28; Al -3.08 1.17 -1.01; O 2.31 1.93 -1.88; Hf -2.46 0.24 2.56; O 0.05 3.53 -0.62"}, "cell 2": {"charge_correction_in_that_eV": 0.14, "film's_bonds_changed": {"broken": {"Al–O": 8, "Hf–O": 6}, "made": {"Al–O": 7, "Hf–O": 4}}, "neighbours_Å": "O 2.60, Hf 2.83, Hf 2.93, Hf 3.17", "guest's_Bader_charge_e": -0.29, "cell's_moment_μB": 0, "highest_filled_level": {"over_the_film's_valence_edge_eV": 2.81, "share_on_the_guest": 0.37}, "atoms_within_3.6_Å_of_the_guest_xyz": "O -2.04 -0.78 1.41; O -2.10 1.73 -0.15; Hf 2.54 -0.68 -1.04; O 2.44 1.47 -0.68; Hf 1.74 -0.86 2.20; O 1.07 -2.24 -1.62; O -1.48 0.30 -2.60; Al -2.59 0.84 1.30; O 1.41 -0.07 -2.68; O 0.11 -2.26 2.07; O -1.60 -2.57 -0.56; O 1.90 1.21 2.13; Hf 0.38 -3.14 0.15; O 2.32 -2.17 0.71; Al -2.67 1.19 -1.76; Al 0.32 -1.49 -3.07; O 0.08 -0.19 3.49"}}}, "0": {"mean_from_its_crystal_eV": {"r²SCAN": 2.56, "r²SCAN+rVV10": 2.39, "PBEsol": 2.73}, "mean_from_the_free_atom_eV": {"r²SCAN": -0.31, "r²SCAN+rVV10": -0.78, "PBEsol": -0.36, "HSE06": 0.43, "DD-PBE0": 0.4}, "r²SCAN_lowest_sites": {"cell 1": {"from_its_crystal_eV": 2.93, "film's_bonds_changed": {"broken": {"Al–O": 11, "Hf–O": 6}, "made": {"Al–O": 4, "Hf–O": 6}}, "neighbours_Å": "O 2.31, O 2.37, O 2.37, O 2.43, Al 2.73, Hf 2.82", "guest's_Bader_charge_e": 0.14, "cell's_moment_μB": 1.0, "guest's_Hirshfeld_moment_μB": 0.27, "highest_filled_level": {"over_the_film's_valence_edge_eV": 3.66, "share_on_the_guest": 0.31}, "lowest_empty_level": {"over_the_film's_valence_edge_eV": 4.46, "share_on_the_guest": 0.23}, "atoms_within_3.6_Å_of_the_guest_xyz": "O 2.00 -0.96 -0.64; O -0.12 1.35 1.94; O -0.42 -1.74 -1.56; O -0.36 0.83 -2.25; Al 0.11 -0.31 2.71; Hf -2.16 1.16 1.39; Al 1.16 -2.48 -1.14; Al 0.45 2.46 -1.69; Al -2.11 -1.86 -1.17; O 2.12 1.81 -1.32; O 0.21 -2.09 2.26; O 0.01 3.09 -0.05; O -1.84 -0.61 2.48; Al -2.08 1.28 -2.03; O 1.97 -0.51 2.46; Al 0.09 -0.84 -3.17; O -2.61 1.99 -0.50; O -2.18 -2.49 0.43; Hf 3.35 0.33 -0.77; O -2.89 -0.40 -1.88; Al 0.79 3.00 1.56; Al -1.49 -2.46 2.10; Al 1.94 -2.26 2.02"}, "cell 2": {"film's_bonds_changed": {"broken": {"Al–O": 8, "Hf–O": 6}, "made": {"Al–O": 7, "Hf–O": 4}}, "neighbours_Å": "O 2.51, O 2.58, Hf 2.90, Hf 3.20", "guest's_Bader_charge_e": 0.18, "cell's_moment_μB": 1.0, "guest's_Hirshfeld_moment_μB": 0.32, "highest_filled_level": {"over_the_film's_valence_edge_eV": 2.61, "share_on_the_guest": 0.36}, "lowest_empty_level": {"over_the_film's_valence_edge_eV": 3.45, "share_on_the_guest": 0.34}, "atoms_within_3.6_Å_of_the_guest_xyz": "O -2.09 1.40 -0.01; O 2.29 1.09 -0.47; O -2.00 -1.09 1.53; O -1.50 -0.01 -2.44; Hf 2.56 -0.98 -0.93; O 1.40 -0.37 -2.54; O 0.95 -2.42 -1.39; O 1.81 0.84 2.24; Al -2.60 0.52 1.43; Hf 1.75 -1.21 2.39; Al -2.70 0.90 -1.62; O 0.39 3.13 -1.00; O -1.60 -2.88 -0.41; O 0.10 -2.56 2.17; O -0.02 2.96 1.62; O 2.26 -2.39 0.80; Al 0.27 -1.77 -2.92; Hf 0.35 -3.49 0.29"}}}, "+1": {"mean_from_its_crystal_eV": {"r²SCAN": 1.26, "r²SCAN+rVV10": 1.09, "PBEsol": 1.56}, "mean_from_the_free_atom_eV": {"r²SCAN": -1.61, "r²SCAN+rVV10": -2.08, "PBEsol": -1.52, "HSE06": -1.18, "DD-PBE0": -1.32}, "r²SCAN_lowest_sites": {"cell 1": {"from_its_crystal_eV": 1.28, "charge_correction_in_that_eV": 0.03, "film's_bonds_changed": {"broken": {"Al–O": 11, "Hf–O": 6}, "made": {"Al–O": 4, "Hf–O": 7}}, "neighbours_Å": "O 2.14, O 2.26, O 2.31, O 2.37", "guest's_Bader_charge_e": 0.55, "cell's_moment_μB": 0, "highest_filled_level": {"over_the_film's_valence_edge_eV": 0.24, "share_on_the_guest": 0.38}, "atoms_within_3.6_Å_of_the_guest_xyz": "O -0.17 1.20 1.77; O -0.47 -1.68 -1.43; O 1.98 -1.02 -0.62; O -0.39 0.80 -2.20; Al 0.06 -0.36 2.73; Hf -2.28 1.15 1.47; Al 1.11 -2.52 -1.11; Al 0.40 2.45 -1.70; O 2.06 1.78 -1.31; O 0.15 -2.11 2.21; O -0.02 3.09 -0.06; O -1.89 -0.63 2.44; Al -2.18 -1.94 -1.18; O 1.91 -0.55 2.50; Al -2.11 1.26 -2.04; O -2.55 1.89 -0.45; Al 0.03 -0.86 -3.14; Hf 3.30 0.29 -0.78; O -2.25 -2.51 0.44; Al 0.78 3.02 1.53; O -2.91 -0.43 -1.85; Al 1.89 -2.30 2.02"}, "cell 2": {"charge_correction_in_that_eV": 0.13, "film's_bonds_changed": {"broken": {"Al–O": 10, "Hf–O": 8}, "made": {"Al–O": 8, "Hf–O": 5}}, "neighbours_Å": "O 2.40, O 2.46, O 2.48, O 2.52, O 2.54", "guest's_Bader_charge_e": 0.66, "cell's_moment_μB": 0, "highest_filled_level": {"over_the_film's_valence_edge_eV": -0.05, "share_on_the_guest": 0.38}}}}, "+2": {"mean_from_its_crystal_eV": {"r²SCAN": 3.14, "r²SCAN+rVV10": 2.93, "PBEsol": 2.99}, "mean_from_the_free_atom_eV": {"r²SCAN": 0.27, "r²SCAN+rVV10": -0.24, "PBEsol": -0.1, "HSE06": 0.71, "DD-PBE0": 0.58}, "r²SCAN_lowest_sites": {"cell 1": {"charge_correction_in_that_eV": 0.3, "film's_bonds_changed": {"broken": {"Al–O": 9, "Hf–O": 6}, "made": {"Al–O": 1, "Hf–O": 6}}, "neighbours_Å": "O 2.15, O 2.16, O 2.28, O 2.30, O 2.34", "guest's_Bader_charge_e": 0.84, "cell's_moment_μB": 1.0, "guest's_Hirshfeld_moment_μB": 0.35, "highest_filled_level": {"over_the_film's_valence_edge_eV": -0.15, "share_on_the_guest": 0.27}, "lowest_empty_level": {"over_the_film's_valence_edge_eV": 0.68, "share_on_the_guest": 0.36}, "atoms_within_3.6_Å_of_the_guest_xyz": "O 0.19 1.37 1.65; O -0.29 -1.51 -1.52; O 2.06 -0.76 -0.62; O -0.15 0.94 -2.09; O -1.29 -0.53 1.88; Al 0.39 -0.25 2.68; Hf -2.05 1.33 1.60; Al 1.33 -2.33 -1.17; Al -2.04 -1.81 -1.23; O -1.86 -2.47 0.35; Al -1.89 1.50 -1.99; O -2.29 2.13 -0.35; O 0.54 -2.08 2.33; Al 0.64 2.64 -1.72; Al 0.25 -0.61 -3.17; O -2.70 -0.24 -1.80; O 2.21 -0.36 2.41; O 2.30 1.99 -1.29; O 0.23 3.31 -0.11; Al -1.14 -2.45 2.00"}}}}, "doubts": ["Some of these results are doubtful; see the notes after them."], "notes_on_the_results": {"doubts": ["At charge −1 in cell 1, a site that was lower only by the film's own settling was passed over.", "At charge −1 in cell 2, a site that was lower only by the film's own settling was passed over.", "At charge −1 in cell 2, the film ends 0.47 eV lower in r²SCAN once the guest is taken out again, and that gain isn't counted.", "At charge 0 in cell 1, a site that was lower only by the film's own settling was passed over.", "At charge 0 in cell 1, the film ends 0.92 eV lower in r²SCAN once the guest is taken out again, and that gain isn't counted.", "At charge 0 in cell 2, a site that was lower only by the film's own settling was passed over.", "At charge 0 in cell 2, the film ends 0.47 eV lower in r²SCAN once the guest is taken out again, and that gain isn't counted.", "At charge +1 in cell 1, a site that was lower only by the film's own settling was passed over.", "At charge +1 in cell 1, the film ends 0.92 eV lower in r²SCAN once the guest is taken out again, and that gain isn't counted.", "At charge +1 in cell 2, the film ends 1.13 eV lower in r²SCAN once the guest is taken out again, and that gain isn't counted.", "At charge +2 in cell 1, a site that was lower only by the film's own settling was passed over.", "At charge +2 in cell 1, the film ends 0.35 eV lower in r²SCAN once the guest is taken out again, and that gain isn't counted.", "At charge +2 in cell 2, a site that was lower only by the film's own settling was passed over."]}, "run_times": ["the guest's starting places, by geometry alone, 2 runs: 6 to 27 s each on 4 vCPUs (AMD EPYC 9755, Intel Xeon).", "relaxations with a learned potential, and not DFT, 16 runs (113 atoms): 7 to 23 s each on one shared H100.", "relaxations at each charge, in r²SCAN at the searches' cutoff, in our DFT code, 2 runs (113 atoms): 80 to 116 s each on one H100.", "relaxations at each charge, in r²SCAN at the searches' cutoff, in our DFT code, 11 runs (113 atoms): 39 to 558 s each on 4 vCPUs (AMD EPYC, AMD EPYC 9755, Intel Xeon).", "relaxations of the film with the guest taken out, in r²SCAN at the searches' cutoff, in our DFT code, 14 runs (112 atoms): 37 to 455 s each on 4 vCPUs (AMD EPYC, AMD EPYC 9755, Intel Xeon).", "single points in r²SCAN, with the search for lower states, in our DFT code, 14 runs (112 atoms): 62 to 443 s each on 8 vCPUs (AMD EPYC, AMD EPYC 9755, Intel Xeon).", "single points in r²SCAN, then r²SCAN+rVV10, then PBEsol, with the search for lower states, in our DFT code, 10 runs (112 to 113 atoms): 82 to 540 s each on 8 vCPUs (AMD EPYC, AMD EPYC 9755, Intel Xeon).", "single points in HSE06, then DD-PBE0, with the search for lower states, in our DFT code, 2 runs (112 atoms): 20 to 22 s each on one H200.", "single points in HSE06, then DD-PBE0, with the search for lower states, in our DFT code, 8 runs (113 atoms): 18 to 37 s each on one H100.", "the free atom in r²SCAN, in our DFT code (1 atoms): 19 s on 8 vCPUs (AMD EPYC).", "the free atom in r²SCAN+rVV10, in our DFT code (1 atoms): 20 s on 8 vCPUs (AMD EPYC).", "the free atom in PBEsol, in our DFT code (1 atoms): 10 s on 8 vCPUs (AMD EPYC).", "the free atom in HSE06, in our DFT code (1 atoms): 25 s on 8 vCPUs (AMD EPYC).", "the free atom in DD-PBE0, in our DFT code (1 atoms): 42 s on 8 vCPUs (AMD EPYC).", "the guest's own crystal, relaxed in r²SCAN, in our DFT code (1 atoms): 9 s on 8 vCPUs (AMD EPYC).", "the guest's own crystal, relaxed in r²SCAN+rVV10, in our DFT code (1 atoms): 10 s on 8 vCPUs (AMD EPYC).", "the guest's own crystal, relaxed in PBEsol, in our DFT code (1 atoms): 7 s on 8 vCPUs (AMD EPYC)."]}